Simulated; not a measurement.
{"formula": "CaSiTeO6", "space_group": "P312", "property": "infrared spectrum", "method": {"name": "r²SCAN, from the harmonic vibrations at Γ and the Born charges", "program": "dft", "known_error": "In our tests of r²SCAN on 200 measured infrared and Raman lines of 41 crystals, half of the frequencies were within 1.6% and nine in ten within 7%, soft ones worst, but no intensity was compared with a measurement."}, "notes": ["By symmetry, the optical modes are 3A1, seen in Raman spectra alone; 5A2, seen in infrared spectra alone; and 8E, seen in both Raman and infrared spectra.", "Only a few kinds of bond are examined in naming a mode's motion, so it may also stretch others.", "The lines are at their harmonic, transverse frequencies. Stability away from Γ wasn't calculated. Intensities are areas, averaged over directions and for a mole of the formula as it's written. A relative one has the largest as 100, and is null where symmetry forbids the line. Brackets give the direction of the field that is absorbed. Only the main shares of the kinetic energy are given.", "The values leave out spin–orbit coupling.", "The remaining notes are on the crystal's structure and ground state.", "The gap in r²SCAN is typically 20 to 30% too narrow, by our tests."], "values": {"infrared_active_lines": 13, "strongest_line_cm-1": 577, "its_intensity_km_per_mol": 2941, "total_intensity_km_per_mol": 6267, "highest_polar_longitudinal_frequency_cm-1": 827, "lines": [{"frequency_cm-1": 194, "symmetry": "E (⊥ c)", "relative_intensity": 11, "raman_active": true, "kinetic_energy": "Ca 85%"}, {"frequency_cm-1": 213, "symmetry": "A2 (∥ c)", "relative_intensity": 7, "raman_active": false, "kinetic_energy": "O 47%, Ca 35%"}, {"frequency_cm-1": 237, "symmetry": "A2 (∥ c)", "relative_intensity": 2, "raman_active": false, "kinetic_energy": "Te 37%, Ca 37%, Si 22%"}, {"frequency_cm-1": 275, "symmetry": "E (⊥ c)", "relative_intensity": 3, "raman_active": true, "kinetic_energy": "O 98%"}, {"frequency_cm-1": 358, "symmetry": "E (⊥ c)", "relative_intensity": 27, "raman_active": true, "kinetic_energy": "O 80%, Te 20%"}, {"frequency_cm-1": 364, "symmetry": "A2 (∥ c)", "relative_intensity": 3, "raman_active": false, "kinetic_energy": "O 72%"}, {"frequency_cm-1": 385, "symmetry": "A1", "relative_intensity": null, "raman_active": true, "kinetic_energy": "O 100%"}, {"frequency_cm-1": 475, "symmetry": "E (⊥ c)", "relative_intensity": 13, "raman_active": true, "kinetic_energy": "O 84%"}, {"frequency_cm-1": 514, "symmetry": "E (⊥ c)", "relative_intensity": 1, "raman_active": true, "kinetic_energy": "O 50%, Si 39%"}, {"frequency_cm-1": 577, "symmetry": "E (⊥ c)", "relative_intensity": 100, "raman_active": true, "kinetic_energy": "O 62%, Si 37%", "motion": "stretches Si–O"}, {"frequency_cm-1": 635, "symmetry": "A2 (∥ c)", "relative_intensity": 6, "raman_active": false, "kinetic_energy": "O 78%, Si 22%", "motion": "stretches Si–O"}, {"frequency_cm-1": 642, "symmetry": "E (⊥ c)", "relative_intensity": 8, "raman_active": true, "kinetic_energy": "O 91%", "motion": "stretches Te–O"}, {"frequency_cm-1": 698, "symmetry": "A1", "relative_intensity": null, "raman_active": true, "kinetic_energy": "O 100%", "motion": "stretches Si–O"}, {"frequency_cm-1": 715, "symmetry": "A2 (∥ c)", "relative_intensity": 28, "raman_active": false, "kinetic_energy": "O 66%, Si 20%", "motion": "stretches Te–O"}, {"frequency_cm-1": 744, "symmetry": "A1", "relative_intensity": null, "raman_active": true, "kinetic_energy": "O 100%", "motion": "stretches Te–O"}, {"frequency_cm-1": 755, "symmetry": "E (⊥ c)", "relative_intensity": 2, "raman_active": true, "kinetic_energy": "O 96%", "motion": "stretches Te–O"}]}, "structure": {"cell": {"a": 4.921, "c": 5.077}, "sites": [["Ca", "1a", 0, 0, 0], ["Si", "1d", "1/3", "2/3", 0.5], ["Te", "1f", "2/3", "1/3", 0.5], ["O", "6l", 0.019, 0.3848, 0.7034]], "relaxed_in": "r²SCAN", "starting_structure": "a calculated one, made by putting other elements into a structure from the Materials Project or the Crystallography Open Database and relaxing it with the learned potential PET-OMat"}, "ground_state": {"method": "r²SCAN", "program": "dft", "energy_above_hull_meV_per_atom": 10, "magnetic_order": "none"}, "notes_on_the_results": {"notes": ["The Born charges, as means over directions and each element's atoms, are 2.61 for Ca, 3.61 for Si, 4.60 for Te and −1.80 for O. A line's dipole needn't follow from the mean Born charges, since their principal values run from 2.30 to 4.27 for Si, from 3.58 to 5.12 for Te and from −2.30 to −1.18 for O."]}, "run_times": {"this_property": ["r²SCAN DFPT Γ-point phonons, permittivity and Born charges with their ground state (9 atoms, 96 k-points, further k-points of its own for the field's response): 16 s on 16 vCPUs (AMD EPYC)."]}}